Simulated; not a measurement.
{"formula": "La2Mg2Co", "space_group": "P4/mmm", "property": "relaxed structure and formation energy", "method": {"name": "r²SCAN", "program": "dft", "known_error": "On alloys and other crystals with few anions or none in our tests, it missed measured formation enthalpies by 0.05 eV per atom and volumes by 1.5% on average. Its competing phases and elements may have used any of our builds. Put on one zero, their energies agreed within 0.13 meV per atom in nine of ten, but about one magnetic run in fifty ended in another state."}, "notes": ["A learned potential took the relaxation's first steps, and DFT finished it. No distortion of lower symmetry was looked for, except any that an order of spins or orbitals brings, so the crystal may be unstable against one.", "The hull is built from a list of measured and predicted phases of these elements, in the same method. Most of those were relaxed by a learned potential and then loosely by DFT, which in a few left the potential's cell as it was.", "In our tests the cohesive energies of 22 transition metals missed by 0.4 eV per atom on average, and a compound carries its elements' errors in proportion.", "The states at the Fermi level are averaged over about 0.1 eV.", "A label such as Mg1 counts that element's sites, in the structure's order.", "The formation energy is relative to double hcp La, hcp Mg and ferromagnetic fcc Co (lower in r²SCAN than its usual form).", "Our list of phases has no other structure of this formula, so none was compared.", "r²SCAN puts the magnetic metals Cr, Fe and Co too low in energy beside many of their compounds, so one that has been made can seem unstable, most of all where that element is among its competing phases. In our tests, the formation energies of CoSb, Co₂P, Zr₂Co, HfCo₂, FeGe, FeSi and Cr₃Si lay about 0.1 to 0.2 eV per atom above measured ones, but those of Pt's alloys with Cr or Fe (CrPt₃, FePt, FePt₃ and Fe₃Pt) lay about as far below."], "caution": "Some of these results are doubtful; see the notes after them.", "structure": {"cell": {"a": 5.191, "c": 5.22}, "sites": [["La", "2e", 0, 0.5, 0.5], ["Mg", "1a", 0, 0, 0], ["Mg", "1c", 0.5, 0.5, 0], ["Co", "1b", 0, 0, 0.5]], "relaxed_in": "r²SCAN", "before_relaxation": {"source": "a calculated one from the Alexandria database", "space_group": "P4/mmm", "cell": {"a": 5.244, "c": 5.173}, "sites": [["La", "2e", 0, 0.5, 0.5], ["Mg", "1a", 0, 0, 0], ["Mg", "1c", 0.5, 0.5, 0], ["Co", "1b", 0, 0, 0.5]]}}, "values": {"formation_energy_eV_per_atom": -0.03, "energy_above_hull_meV_per_atom": 89, "cohesive_energy_eV_per_atom": 3.23, "band_gap_eV": 0.0, "states_at_fermi_level_per_eV_per_atom": 0.77, "unenhanced_sommerfeld_coefficient_mJ_per_K2_per_mol_of_atoms": 1.81, "density_g_per_cm3": 4.55, "volume_Å3_per_atom": 28.13, "magnetic_order": "ferromagnetic", "kind_of_order_is_decided_in_this_method": false, "dimensions_of_bonding": 3, "is_polar": false, "nearest_neighbours_Å": {"La–Co": 2.6, "Mg–Co": 2.61, "Mg–Mg": 3.67}, "neighbours": {"La": "2 Co at 2.60 Å (180° apart), 4 La at 3.67 Å and 8 Mg at 3.68 Å", "Mg1": "2 Co at 2.61 Å (180° apart), 4 Mg at 3.67 Å and 8 La at 3.68 Å", "Mg2": "4 Mg at 3.67 Å and 8 La at 3.68 Å [cuboctahedron]", "Co": "4 La at 2.60 Å and 2 Mg at 2.61 Å"}, "lowest_mixture_of_other_formulas": [{"formula": "LaMg2", "space_group": "Fd-3m", "share_of_atoms": 0.6, "formation_energy_eV_per_atom": -0.15, "structure_is_from": "the Materials Project"}, {"formula": "LaCo", "space_group": "P6_3/mmc", "share_of_atoms": 0.4, "formation_energy_eV_per_atom": -0.07, "structure_is_from": "our own calculations"}], "energy_above_that_mixture_meV_per_atom": 89}, "notes_on_the_results": {"notes": ["The magnetic order is undecided, since the lowest states are too close to rank with confidence. DFT often gives a metal weak moments that the real one lacks, so this one's may not be real."]}, "run_times": {"relaxation_and_ground_state": ["The learned potential PET-OMat, first guess at the structure, which DFT may not use (5 atoms): 8 s on 4 vCPUs (Intel Xeon).", "r²SCAN single point, 12 runs: from 6 s (5 atoms, 250 k-points, light settings) to 36 s (5 atoms, 600 k-points, spin-polarised) on 4 vCPUs (AMD EPYC), summing to 3.1 min.", "r²SCAN relaxation (5 atoms, 250 k-points, spin-polarised, 5 steps): 30 s on 4 vCPUs (AMD EPYC).", "r²SCAN single point with band energies (5 atoms, 600 k-points, bands at 168 k-points, spin-polarised): 20 s on 16 vCPUs (AMD EPYC).", "Together these used 20 vCPU-minutes."]}}